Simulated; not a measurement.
{"formula": "Y6SiAs2Se3", "space_group": "C2/m", "property": "optical response and colour of a metal", "method": {"name": "r²SCAN", "program": "dft", "known_error": "In our tests on 21 metals, its reflectance near 633 nm missed the measured one by 4 percentage points in the median, but by 19 to 28 in copper, TiN and AuAl₂, and in an earlier test by 38 in VN."}, "notes": ["The spectrum is that of independent particles, without local fields or spin–orbit coupling. The free electrons' damping isn't calculated, but taken as 0.1 eV. The transitions between bands are smeared by 0.1 eV, and their lifetimes, which would smooth peaks and dips, are left out.", "A reflectance is a flat surface's at normal incidence, and the colour is that of its mirror reflection in daylight. They and ε are means over polarisations. The film is free-standing and has that mean ε, and the sunlight is AM1.5G. The sphere is far smaller than the wavelength, and a value for a range is a mean over photon energy.", "The lowest plasmon is taken as the first energy at which ε₁ rises through zero with an ε₂ under 2, or under 5 if that zero is sharp. The strongest peak of energy loss can lie far higher. Over 8 eV ε₁ often grazes zero, so the plasmon can be many eV wide, and another zero could have counted. Its energy hasn't been tested against measurement."], "values": {"unscreened_plasma_energy_of_free_electrons_eV": 4.12, "least_unscreened_plasma_energy_over_polarisations_eV": 3.93, "polarisation_of_plasmon_and_onset": "none, as they are those of the mean ε", "lowest_plasmon_eV": 16.56, "interband_onset_eV": null, "reflectance_percent": {"450 nm": 29, "550 nm": 27, "633 nm": 28, "650 nm": 28}, "permittivity_at_633_nm": {"ε1": 5.6, "ε2": 6.1}, "interband_ε2": {"0.5 eV": 2.5, "0.75 eV": 0.73, "1 eV": 0.78, "1.25 eV": 1.8, "1.5 eV": 2.7, "2 eV": 5.8, "3 eV": 7.3, "5 eV": 7.3}, "colour_CIELAB": {"L*": 59, "a*": 1, "b*": -3, "C*": 3}, "sunlight_absorbed_by_an_opaque_piece_percent": 62, "daylight_through_a_10_nm_film_percent": 55, "width_of_hyperbolic_range_eV": 0.0, "absorption_of_a_small_sphere_in_water_um2_per_um3": {"400 to 700 nm": 12, "700 to 1350 nm": 16}, "mean_interband_ε2_from_800_to_2500_nm": 1.4}, "structure": {"cell": {"a": 17.926, "b": 4.1, "c": 8.243, "beta": 103.57}, "sites": [["Y", "4i", 0.1614, 0, 0.0878], ["Y", "4i", 0.1691, 0, 0.5762], ["Y", "4i", 0.4983, 0, 0.7616], ["Si", "2a", 0, 0, 0], ["As", "4i", 0.3328, 0, 0.6656], ["Se", "2c", 0, 0, 0.5], ["Se", "4i", 0.3319, 0, 0.1675]], "relaxed_in": "r²SCAN", "starting_structure": "a calculated one from the Alexandria database"}, "ground_state": {"method": "r²SCAN", "program": "dft", "energy_above_hull_meV_per_atom": 6, "magnetic_order": "none"}, "notes_on_the_results": {"notes": ["The free electrons' plasma energy is 4.12 eV (4.3 along b, 4.2 at 46° from a and 3.9 at 32° from c). The mean ε₁ first rises through zero at 1.25 eV, but with an ε₂ of 2.6 that is too damped to count as a plasmon. With such a loss a zero counts only if its width is under a fifth of its energy, and this one's width is 0.28 eV, which depends on the assumed damping. The lowest zero that is sharp, or has little loss, is the plasmon at 16.56 eV.", "Up to 8 eV, the mean ε₂ of the transitions between bands has a local peak of 8.6 at 5.6 eV. It is already over 1 at 0.3 eV, the lowest energy that is looked at, so no onset is given. But it falls under 1 higher up. Counting only energies below 5 eV, it stays there longest from 0.67 eV, and that stretch ends at 1.06 eV. A clear window, in which it stays under 1 just above the plasmon, is looked for only where the plasmon lies under 5 eV.", "At 633 nm, depending on the polarisation, the reflectance runs from 26 to 30%, a contrast of 4 points.", "Between 0.5 and 5 eV, a small sphere of it in water absorbs with its most prominent peak at 1.12 eV, where its cross-section for each volume is 44 μm² per μm³ and ε is −3.9 + 1.9i for the polarisation that absorbs most. The sphere's plasmon needs ε₁ near −3.5 and a small ε₂.", "From 6.23 eV to 7.01 eV, ε₁ is negative for one polarisation and positive for another, and that is the widest of several such stretches. But to count as hyperbolic it has to be larger in size than ε₂ in both, and no such range is 0.05 eV wide. Within that stretch it comes nearest at 6.68 eV, where ε is −1.2 + 7.3i at 50° from c and 1.0 + 7.0i at 36° from a."]}, "run_times": {"this_property": ["r²SCAN single point with independent-particle optics (12 atoms, 240 k-points, 120-point k-mesh for the optics, 187 bands, k·p interpolation between the k-points): 54 s on 16 vCPUs (AMD EPYC)."]}}